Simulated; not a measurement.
{"formula": "Sr2PtSn", "space_group": "P2_1/m", "property": "Bader charges", "method": {"name": "r²SCAN, with Bader's analysis of the density", "program": "our DFT code", "known_error": "In our tests on over 100 crystals, our DFT code's and VASP's mean charges of an element differed by 0.01 e in the median, and by about 0.3 e at most, in perchlorates, where our DFT code's match a calculation with all the electrons."}, "notes": ["A Bader charge is not an oxidation state: in a salt it's usually smaller, and in an alloy it also counts how the atoms share the space.", "Our own script averages the atoms' charges, and gives any maximum of the density on a bond between two like atoms of a non-metal or metalloid to those atoms.", "Electrons between the atoms, as in an electride, count as an atom's unless the density has a maximum there.", "The values leave out spin–orbit coupling."], "values": {"mean_charges_e": {"Sr": 1.35, "Pt": -1.66, "Sn": -1.03}, "mean_basin_volumes_Å3": {"Sr": 22.3, "Pt": 39.7, "Sn": 42.1}}, "structure": {"cell": {"a": 5.884, "b": 4.883, "c": 8.98, "beta": 101.73}, "sites": [["Sr", "2e", 0.2093, 0.25, 0.4412], ["Sr", "2e", 0.7262, 0.25, 0.9149], ["Pt", "2e", 0.1725, 0.25, 0.7764], ["Sn", "2e", 0.6673, 0.25, 0.2692]], "relaxed_in": "r²SCAN", "starting_structure": "a calculated one from the Alexandria database"}, "ground_state": {"method": "r²SCAN", "program": "our DFT code", "energy_above_hull_meV_per_atom": 72, "magnetic_order": "none"}, "run_times": {"this_property": ["Our DFT code, r²SCAN single point with Bader charges (8 atoms, 350 k-points): 13 s on 16 vCPUs (AMD EPYC)."]}}